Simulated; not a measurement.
{"formula": "SrV2O6", "space_group": "Pnma", "property": "core-level shift in X-ray photoemission", "of": {"line": "V 2p", "reference": "vanadium, in space group 229"}, "method": {"name": "r²SCAN without spin–orbit coupling, with a core electron taken out of one atom in a supercell of 108 atoms, and the valence electrons relaxed (ΔSCF). Our own script subtracts the reference crystal's result", "program": "VASP 6.6.1, with our DFT code and pydefect 0.10.1 for a charged supercell's images", "known_error": "In our tests on 16 lines of oxides with a gap, 11 shifts were 0.4 to 1.5 eV above the measured ones, by 1.1 on average, and the others, which were Ti's and those of the narrow-gap Bi₂O₂Se, were up to 0.8 below them."}, "notes": ["The hole leaves the supercell charged. The screening part includes a correction of +0.42 eV for its periodic images, with the electrons' permittivity of 3.9 to 4.9 that our DFT code gives in r²SCAN.", "Counted from the valence band's top, as the known error's measurements of such crystals are too, a shift tells as much of that top as of the atom's charge. Counted from the Fermi level, as most spectra are, the line would lie higher by up to that top's real distance from the conduction band. The top is r²SCAN's, whose error differs between kinds of state, so a small shift between two crystals with unlike tops may be the functional's.", "The sites of V are numbered as the structure lists them, and a value without a site is the mean over its atoms.", "A positive shift is a higher binding energy than the reference's. The initial-state part is from the level's depth in the ground state, and the screening part is positive where the hole is screened less well than in the reference. Satellites, vibrations and surfaces are left out.", "The level's depth is from the crystal's own cell, and the screening part from two runs of the supercell with the same settings, with the hole and without. There the hole's atom is a species of its own, and the others may have softer PAW files.", "The reference was calculated at its measured structure.", "The remaining notes are on the crystal's structure and ground state.", "In our tests on thirteen oxides of pentavalent V, the gap in r²SCAN was from 13% narrower than the measured one to 30% wider, and more often wider."], "values": {"binding_energy_from_the_valence_band_top_eV": 514.37, "binding_energy_shift_eV": 2.27, "initial_state_part_eV": 0.39, "screening_part_eV": 1.88, "binding_energy_from_the_valence_band_top_by_site_eV": {"V1": 514.46, "V2": 514.27}, "binding_energy_shift_by_site_eV": {"V1": 2.36, "V2": 2.17}, "initial_state_part_by_site_eV": {"V1": 0.53, "V2": 0.25}, "screening_part_by_site_eV": {"V1": 1.83, "V2": 1.92}, "counted_from": "the valence band's top", "reference_counted_from": "the Fermi level"}, "structure": {"cell": {"a": 9.688, "b": 3.645, "c": 12.72}, "sites": [["Sr", "4c", 0.1338, 0.25, 0.1175], ["V", "4c", 0.0025, 0.25, 0.6327], ["V", "4c", 0.2427, 0.25, 0.4065], ["O", "4c", 0.0336, 0.25, 0.4036], ["O", "4c", 0.171, 0.25, 0.6082], ["O", "4c", 0.2818, 0.25, 0.284], ["O", "4c", 0.308, 0.25, 0.9306], ["O", "4c", 0.3927, 0.25, 0.4749], ["O", "4c", 0.4744, 0.25, 0.7399]], "relaxed_in": "r²SCAN", "starting_structure": "a measured one from the Crystallography Open Database"}, "ground_state": {"method": "r²SCAN", "program": "our DFT code", "energy_above_hull_meV_per_atom": 0, "magnetic_order": "none"}, "run_times": {"this_property": ["Our DFT code, r²SCAN DFPT permittivity and Born charges with their ground state (36 atoms, 20 k-points, further k-points of its own for the field's response): 26 s on 16 vCPUs (AMD EPYC).", "pydefect, image-charge correction: 1 s on 4 vCPUs (AMD EPYC).", "Its runs, timed or not, include those on its reference."]}}